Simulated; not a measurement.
{"formula": "Rb2Ca3Br8", "space_group": "C2/m", "property": "Bader charges", "method": {"name": "r²SCAN+rVV10, with Bader's analysis of the density", "program": "our DFT code", "known_error": "In our tests on over 100 crystals, our DFT code's and VASP's mean charges of an element differed by 0.01 e in the median, and by about 0.3 e at most, in perchlorates, where our DFT code's match a calculation with all the electrons."}, "notes": ["A Bader charge is not an oxidation state: in a salt it's usually smaller, and in an alloy it also counts how the atoms share the space.", "Our own script averages the atoms' charges, and gives any maximum of the density on a bond between two like atoms of a non-metal or metalloid to those atoms.", "The remaining notes are on the crystal's structure and ground state.", "The gap of a halide in r²SCAN+rVV10 is typically 25 to 35% too narrow, by our tests."], "values": {"mean_charges_e": {"Rb": 0.86, "Ca": 1.57, "Br": -0.8}, "mean_basin_volumes_Å3": {"Rb": 28.8, "Ca": 13.8, "Br": 43.6}}, "structure": {"cell": {"a": 16.316, "b": 8.558, "c": 7.377, "beta": 108.25}, "sites": [["Rb", "4i", 0.2649, 0, 0.8333], ["Ca", "2a", 0, 0, 0], ["Ca", "4h", 0, 0.2592, 0.5], ["Br", "4i", 0.1012, 0, 0.4039], ["Br", "4i", 0.3867, 0, 0.5426], ["Br", "8j", 0.103, 0.2322, 0.8949]], "relaxed_in": "r²SCAN+rVV10", "starting_structure": "a calculated one from the Alexandria database"}, "ground_state": {"method": "r²SCAN+rVV10", "program": "our DFT code", "energy_above_hull_meV_per_atom": 30, "magnetic_order": "none"}, "notes_on_the_results": {"notes": ["The basins leave out 8% of the cell, where the density is under 0.001 electrons per bohr³."]}, "run_times": {"this_property": ["Our DFT code, r²SCAN+rVV10 single point with Bader charges (13 atoms, 84 k-points): 9 s on 16 vCPUs (AMD EPYC)."]}}